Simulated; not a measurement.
{"formula": "CuZn2", "space_group": "C2/m", "property": "relaxed structure and formation energy", "method": {"name": "r²SCAN", "program": "dft", "known_error": "On alloys and other crystals with few anions or none in our tests, it missed measured formation enthalpies by 0.05 eV per atom and volumes by 1.5% on average. Its competing phases and elements may have used any of our builds. Put on one zero, their energies agreed within 0.13 meV per atom in nine of ten, but about one magnetic run in fifty ended in another state."}, "notes": ["A learned potential took the relaxation's first steps, and DFT finished it. No distortion of lower symmetry was looked for, except any that an order of spins or orbitals brings, so the crystal may be unstable against one.", "The hull is built from a list of measured and predicted phases of these elements, in the same method. Most of those were relaxed by a learned potential and then loosely by DFT, which in a few left the potential's cell as it was.", "In our tests the cohesive energies of 22 transition metals missed by 0.4 eV per atom on average, and a compound carries its elements' errors in proportion.", "The states at the Fermi level are averaged over about 0.1 eV.", "A label such as Zn1 counts that element's sites, in the structure's order.", "The formation energy is relative to fcc Cu and hcp Zn."], "values": {"formation_energy_eV_per_atom": -0.088, "energy_above_hull_meV_per_atom": 28, "cohesive_energy_eV_per_atom": 2.37, "band_gap_eV": 0.0, "states_at_fermi_level_per_eV_per_atom": 0.24, "unenhanced_sommerfeld_coefficient_mJ_per_K2_per_mol_of_atoms": 0.56, "density_g_per_cm3": 8.32, "volume_Å3_per_atom": 12.93, "magnetic_order": "none", "dimensions_of_bonding": 3, "is_polar": false, "nearest_neighbours_Å": {"Zn–Zn": 2.56, "Cu–Zn": 2.57}, "neighbours": {"Cu": "9 Zn at 2.57 to 2.66 Å and 3 Cu (1 at 2.63 and 2 at 2.68 Å) [anticuboctahedron]", "Zn1": "5 Cu (2 at 2.57, 2 at 2.58 and 1 at 2.66 Å) and 7 Zn (3 at 2.65, 2 at 2.68 and 2 at 2.71 Å) [anticuboctahedron]", "Zn2": "8 Zn at 2.56 to 2.71 Å and 4 Cu (2 at 2.58 and 2 at 2.65 Å) [anticuboctahedron]"}, "lowest_mixture_of_other_formulas": [{"formula": "Cu17Zn35", "space_group": "P1", "share_of_atoms": 0.889, "formation_energy_eV_per_atom": -0.115, "structure_is_from": "the Materials Project"}, {"formula": "Cu5Zn8", "space_group": "I-43m", "share_of_atoms": 0.111, "formation_energy_eV_per_atom": -0.126, "structure_is_from": "the Materials Project"}], "energy_above_that_mixture_meV_per_atom": 28}, "measured": ["Measured on CuZn2 (danbaite, cubic): density 7.36 g/cm³ (calculated from cell, X-ray).", "Measured on CuZn2 (phase not stated): formation enthalpy -10.413 kcal/mol.", "Measured on Zn2Cu (phase not stated): formation enthalpy -10.4 kcal/mol (298 K)."], "structure": {"cell": {"a": 9.61, "b": 2.677, "c": 6.235, "beta": 104.64}, "sites": [["Cu", "4i", 0.0297, 0, 0.3053], ["Zn", "4i", 0.3145, 0, 0.3687], ["Zn", "4i", 0.3634, 0, 0.9695]], "relaxed_in": "r²SCAN", "before_relaxation": {"source": "a calculated one from the Alexandria database", "space_group": "C2/m", "cell": {"a": 9.792, "b": 2.699, "c": 6.359, "beta": 103.88}, "sites": [["Cu", "4i", 0.0305, 0, 0.3067], ["Zn", "4i", 0.3149, 0, 0.3685], ["Zn", "4i", 0.3641, 0, 0.9699]]}}, "notes_on_the_results": {"notes": ["Another structure of this formula, one from Alexandria in space group Pnma, lies 4 meV per atom below the crystal, which counts as a tie, and has nearly the same volume.", "No lower state came from starting with parallel spins."]}, "run_times": {"relaxation_and_ground_state": ["The learned potential PET-MAD, first guess at the structure, which DFT may not use (6 atoms): 9 s on 4 vCPUs (AMD EPYC).", "r²SCAN single point, 5 runs (6 atoms): from 8 s (480 k-points, light settings) to 19 s (1,152 k-points) on 4 vCPUs (Intel Xeon), summing to 60 s.", "r²SCAN relaxation, 2 runs (6 atoms): 15 s (1,152 k-points, 4 steps) and 16 s (480 k-points, 6 steps) on 16 vCPUs (Intel Xeon).", "r²SCAN single point with band energies (6 atoms, 648 k-points, bands at 776 k-points): 11 s on 16 vCPUs (Intel Xeon).", "Together these used 16 vCPU-minutes."]}}